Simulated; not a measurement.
{"formula": "Bi(SO4)F", "space_group": "C2/m", "property": "Bader charges", "method": {"name": "r²SCAN, with Bader's analysis of the density", "program": "our DFT code", "known_error": "In our tests on over 100 crystals, our DFT code's and VASP's mean charges of an element differed by 0.01 e in the median, and by about 0.3 e at most, in perchlorates, where our DFT code's match a calculation with all the electrons."}, "notes": ["A Bader charge is not an oxidation state: in a salt it's usually smaller, and in an alloy it also counts how the atoms share the space.", "Our own script averages the atoms' charges, and gives any maximum of the density on a bond between two like atoms of a non-metal or metalloid to those atoms.", "The values leave out spin–orbit coupling.", "The remaining notes are on the crystal's structure and ground state.", "With spin–orbit coupling a gap in r²SCAN is usually too narrow, so it needn't be nearer the real one than the gap without."], "caution": "The crystal's structure or ground state is in some doubt; see the notes after the results.", "values": {"mean_charges_e": {"Bi": 2.27, "S": 4.09, "O": -1.4, "F": -0.74}, "mean_basin_volumes_Å3": {"Bi": 16.6, "S": 3.6, "O": 15.8, "F": 15.4}}, "structure": {"cell": {"a": 9.209, "b": 7.071, "c": 6.586, "beta": 106.52}, "sites": [["Bi", "4i", 0.2072, 0, 0.1424], ["S", "4i", 0.3479, 0, 0.7253], ["O", "4i", 0.2408, 0, 0.5124], ["O", "4i", 0.4957, 0, 0.2784], ["O", "8j", 0.1849, 0.3339, 0.1517], ["F", "4i", 0.0233, 0, 0.8226]], "relaxed_in": "r²SCAN", "starting_structure": "a calculated one from the Alexandria database"}, "ground_state": {"method": "r²SCAN", "program": "our DFT code", "energy_above_hull_meV_per_atom": 12, "magnetic_order": "none"}, "notes_on_the_results": {"notes": ["The basins leave out 4% of the cell, where the density is under 0.001 electrons per bohr³.", "The remaining notes are on the crystal's structure and ground state.", "Another structure of this formula, one built by analogy with a form of YSO₄F, in space group Pnma, lies 9 meV per atom below the crystal.", "Without spin–orbit coupling, a wide gap in r²SCAN of an oxide of Bi is typically within about 10% of the measured edge of absorption."]}, "run_times": {"this_property": ["Our DFT code, r²SCAN single point with Bader charges (14 atoms, 192 k-points): 28 s on 4 vCPUs (AMD EPYC)."]}}